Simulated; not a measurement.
{"formula": "C6H10CuN2O6S", "space_group": "P-1", "property": "electric field gradients and quadrupole couplings", "method": {"name": "r²SCAN+rVV10", "program": "dft", "known_error": "In our tests on 74 crystals, none a known magnet or with a U, 83 quadrupole couplings lay typically 10% from the measured ones, but small ones can be far off, and in four salts with nearly degenerate d orbitals Fe's Mössbauer splittings were mostly 1.6 to 3 times too large."}, "notes": ["The gradients are for atoms at rest. Vzz is the tensor's principal value of largest size. A coupling is the size of eQVzz/h, for the isotope's tabulated quadrupole moment Q (Stone, IAEA, INDC(NDS)-0833, 2021). A site's number counts its element's sites in the structure's order.", "The gradients are those of the magnetic state, whose order, uneven filling of the orbitals or slight distortion can give a site a gradient or an asymmetry that the structure's symmetry forbids. Where it makes a site's atoms differ, the largest is given. An NQR line leaves out the hyperfine field of that order, which would split it.", "Our tests had no ²H, and no ¹⁴N in a molecule. Where water or a CH₃, NH₃ or NH₄ group turns, a measured coupling is an average, and can be far smaller.", "The remaining notes are on the crystal's structure and ground state.", "r²SCAN binds monovalent Cu in oxides too weakly against divalent Cu and the metal, by about 0.1 eV for each Cu atom in our test against measurement. So it makes Cu₂O unstable against CuO and Cu, though the real one is stable.", "Without a U, the gap in r²SCAN+rVV10 of a compound with moments on an open d shell can be several times too narrow.", "r²SCAN+rVV10 can choose the wrong magnetic order, or give one to a crystal that really has none."], "caution": "Some of these results are doubtful; see the notes after them.", "structure": {"cell": {"a": 6.384, "b": 7.17, "c": 12.41, "alpha": 82.41, "beta": 79.81, "gamma": 66.75}, "sites": [["N", "2i", 0.0509, 0.2713, 0.0431], ["N", "2i", 0.2038, 0.6445, 0.0851], ["H", "2i", 0.0736, 1.0157, 0.7469], ["H", "2i", 0.0842, 0.6179, 0.1458], ["H", "2i", 0.1752, 0.2989, -0.0152], ["H", "2i", 0.1865, 0.2195, 0.1912], ["H", "2i", 0.191, 0.7489, 0.7348], ["H", "2i", 0.2446, -0.0029, 0.1237], ["H", "2i", 0.2615, 0.8739, 0.4583], ["H", "2i", 0.3536, 0.6466, 0.1038], ["H", "2i", 0.4812, 0.3676, 0.7162], ["H", "2i", 0.5308, 0.1171, 0.3819], ["Cu", "2i", 0.0627, 0.4461, 0.5952], ["C", "2i", 0.115, 0.1469, 0.1437], ["C", "2i", 0.1056, 0.8682, 0.7917], ["C", "2i", 0.1383, 0.7235, 0.9892], ["C", "2i", 0.1832, 0.7597, 0.4696], ["C", "2i", 0.3486, 0.3502, 0.783], ["C", "2i", 0.3695, 0.2351, 0.4164], ["O", "2i", 0.0892, 0.7489, 0.391], ["O", "2i", 0.1612, 0.3647, 0.7558], ["O", "2i", 0.1994, 0.6543, 0.5594], ["O", "2i", 0.236, 0.3445, 0.3496], ["O", "2i", 0.3391, 0.2424, 0.519], ["O", "2i", 0.3958, 0.3189, 0.8792], ["S", "2i", 0.2949, 0.8353, 0.893]], "relaxed_in": "r²SCAN+rVV10", "starting_structure": "a measured one from the Crystallography Open Database"}, "values": {"sites": {"N1": {"Vzz_1e21_V_per_m2": -7.47, "asymmetry": 0.45, "isotope": "14N", "quadrupole_coupling_size_MHz": 3.69, "highest_NQR_line_MHz": 3.19}, "N2": {"Vzz_1e21_V_per_m2": -5.85, "asymmetry": 0.66, "isotope": "14N", "quadrupole_coupling_size_MHz": 2.89, "highest_NQR_line_MHz": 2.65}, "H1": {"Vzz_1e21_V_per_m2": 2.69, "asymmetry": 0.02, "isotope": "2H", "quadrupole_coupling_size_MHz": 0.186, "highest_NQR_line_MHz": 0.14}, "H2": {"Vzz_1e21_V_per_m2": 2.77, "asymmetry": 0.2, "isotope": "2H", "quadrupole_coupling_size_MHz": 0.192, "highest_NQR_line_MHz": 0.153}, "H3": {"Vzz_1e21_V_per_m2": 2.55, "asymmetry": 0.22, "isotope": "2H", "quadrupole_coupling_size_MHz": 0.176, "highest_NQR_line_MHz": 0.142}, "H4": {"Vzz_1e21_V_per_m2": 2.62, "asymmetry": 0.05, "isotope": "2H", "quadrupole_coupling_size_MHz": 0.181, "highest_NQR_line_MHz": 0.138}, "H5": {"Vzz_1e21_V_per_m2": 2.71, "asymmetry": 0.04, "isotope": "2H", "quadrupole_coupling_size_MHz": 0.187, "highest_NQR_line_MHz": 0.142}, "H6": {"Vzz_1e21_V_per_m2": 2.63, "asymmetry": 0.06, "isotope": "2H", "quadrupole_coupling_size_MHz": 0.181, "highest_NQR_line_MHz": 0.139}, "H7": {"Vzz_1e21_V_per_m2": 2.59, "asymmetry": 0.05, "isotope": "2H", "quadrupole_coupling_size_MHz": 0.179, "highest_NQR_line_MHz": 0.136}, "H8": {"Vzz_1e21_V_per_m2": 2.7, "asymmetry": 0.21, "isotope": "2H", "quadrupole_coupling_size_MHz": 0.187, "highest_NQR_line_MHz": 0.15}, "H9": {"Vzz_1e21_V_per_m2": 2.47, "asymmetry": 0.04, "isotope": "2H", "quadrupole_coupling_size_MHz": 0.171, "highest_NQR_line_MHz": 0.13}, "H10": {"Vzz_1e21_V_per_m2": 2.57, "asymmetry": 0.05, "isotope": "2H", "quadrupole_coupling_size_MHz": 0.177, "highest_NQR_line_MHz": 0.135}, "Cu": {"Vzz_1e21_V_per_m2": -16.9, "asymmetry": 0.01, "Vzz_axis": "towards a neighbouring O", "isotope": "63Cu", "quadrupole_coupling_size_MHz": 89.8, "highest_NQR_line_MHz": 44.9}, "C1": {"Vzz_1e21_V_per_m2": 3.24, "asymmetry": 0.51}, "C2": {"Vzz_1e21_V_per_m2": 3.37, "asymmetry": 0.4}, "C3": {"Vzz_1e21_V_per_m2": 2.6, "asymmetry": 0.35}, "C4": {"Vzz_1e21_V_per_m2": 3.99, "asymmetry": 0.56}, "C5": {"Vzz_1e21_V_per_m2": 4.06, "asymmetry": 0.41}, "C6": {"Vzz_1e21_V_per_m2": 3.98, "asymmetry": 0.55}, "O1": {"Vzz_1e21_V_per_m2": -9.42, "asymmetry": 0.99, "isotope": "17O", "quadrupole_coupling_size_MHz": 5.83, "highest_NQR_line_MHz": 1.55}, "O2": {"Vzz_1e21_V_per_m2": -11.4, "asymmetry": 0.69, "isotope": "17O", "quadrupole_coupling_size_MHz": 7.04, "highest_NQR_line_MHz": 1.96}, "O3": {"Vzz_1e21_V_per_m2": -9.57, "asymmetry": 1.0, "isotope": "17O", "quadrupole_coupling_size_MHz": 5.92, "highest_NQR_line_MHz": 1.57}, "O4": {"Vzz_1e21_V_per_m2": -9.53, "asymmetry": 0.95, "isotope": "17O", "quadrupole_coupling_size_MHz": 5.9, "highest_NQR_line_MHz": 1.57}, "O5": {"Vzz_1e21_V_per_m2": 9.61, "asymmetry": 0.97, "isotope": "17O", "quadrupole_coupling_size_MHz": 5.95, "highest_NQR_line_MHz": 1.58}, "O6": {"Vzz_1e21_V_per_m2": -11.9, "asymmetry": 0.49, "isotope": "17O", "quadrupole_coupling_size_MHz": 7.39, "highest_NQR_line_MHz": 2.12}, "S": {"Vzz_1e21_V_per_m2": -23.1, "asymmetry": 0.8, "isotope": "33S", "quadrupole_coupling_size_MHz": 38.7, "highest_NQR_line_MHz": 21.3}}}, "ground_state": {"method": "r²SCAN+rVV10", "program": "dft", "energy_above_hull_meV_per_atom": 202, "magnetic_order": "antiferromagnetic"}, "notes_on_the_results": {"notes": ["By Löwdin's projections, Cu's d orbitals hold 9.29 electrons, and dxy + dx²−y² − (dxz + dyz)/2 − dz² is −0.59, with z along the axis of Vzz. These counts move charge from anions to cations, so they compare only between sites with like neighbours, and to about 0.03 electron. A positive imbalance makes Vzz more positive, but uneven p orbitals, which aren't counted, often outweigh it.", "Where the asymmetry is near 1, Vzz's sign and axis say little.", "The remaining notes are on the crystal's structure and ground state.", "Its volume ends 7% smaller than in the measured structure from which it began. The calculation leaves out thermal and zero-point expansion."]}, "run_times": {"this_property": ["r²SCAN+rVV10 single point with electric field gradients (52 atoms, 90 k-points, spin-polarised): 1.7 min on 16 vCPUs (AMD EPYC).", "r²SCAN+rVV10 single point (52 atoms, 90 k-points, spin-polarised): 2.2 min on 16 vCPUs (AMD EPYC).", "Together these used 63 vCPU-minutes."]}}